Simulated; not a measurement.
{"formula": "SrInAl", "space_group": "Pnma", "property": "plasma frequency and Fermi velocity", "method": {"name": "r²SCAN", "program": "The DFT code and BoltzTraP2 26.3.1", "known_error": "In our tests on 28 metals, its plasma frequencies missed the measured ones by 13% in the median and were mostly too high, most of all in the magnets Fe and FeSn, at 1.7 and 2.6 times the measured."}, "notes": ["BoltzTraP2 interpolated the bands from 1966 irreducible k-points. The sums over the Fermi surface are at 300 K, without spin–orbit coupling. The plasma frequency is Drude's, unscreened. All electrons are taken to have one mean free path λ, which isn't calculated. Correlations that make electrons heavier are left out."], "structure": {"cell": {"a": 8.06, "b": 4.949, "c": 8.226}, "sites": [["Sr", "4c", 0.001, 0.25, 0.2041], ["In", "4c", 0.1886, 0.25, 0.5894], ["Al", "4c", 0.3182, 0.25, 0.9118]], "relaxed_in": "r²SCAN", "starting_structure": "a calculated one from the Alexandria database"}, "values": {"plasma_frequency_eV": 2.56, "rms_fermi_velocity_1e5_m_per_s": 5.68, "resistivity_times_mean_free_path_1e-16_ohm_m2": 46.0, "lowest_plasma_frequency_eV": 2.07, "highest_plasma_frequency_eV": 3.16, "resistivity_times_mean_free_path_along_best_axis_1e-16_ohm_m2": 32.9, "resistivity_times_mean_free_path_along_worst_axis_1e-16_ohm_m2": 66.6}, "ground_state": {"method": "r²SCAN", "program": "dft", "energy_above_hull_meV_per_atom": 17, "magnetic_order": "none"}, "notes_on_the_results": {"notes": ["The plasma frequency is 3.16 eV along b, 2.34 along c and 2.07 along a, with a root mean square of 2.56. On their own k-mesh, these sums have 0.21 states per eV and atom at the Fermi level.", "The resistivity times λ is 32.9 × 10⁻¹⁶ Ω m² along b, 50.5 along c and 66.6 along a, with a harmonic mean of 46.0."]}, "run_times": {"this_property": ["r²SCAN single point with band energies, 9 runs (12 atoms, 144 k-points): from 7 s (bands at 52 k-points) to 49 s (bands at 1,966 k-points) on 16 vCPUs (AMD EPYC), summing to 3.2 min.", "BoltzTraP2, band interpolation and Boltzmann transport, 5 runs (12 atoms, 6 bands): from 2 s (52 irreducible k-points) to 23 s (1,966 irreducible k-points) on 4 vCPUs (AMD EPYC), summing to 37 s.", "Together these used 54 vCPU-minutes."]}}